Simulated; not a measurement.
{"formula": "In2VTe4", "space_group": "P-3m1", "property": "electronic permittivity and Born charges", "method": {"name": "HSE06 perturbation theory, with the ions held, on the structure from r²SCAN+rVV10, in its magnetic order", "program": "dft", "known_error": "In our tests of HSE06 on 15 magnetic insulators, beside four in which it gave no value or didn't finish, the electronic permittivity was typically 6% from the measured one, and no crystal's mean error was much over 10%, except in two compounds of Eu, whose values were 20 and 51% too high, but no tested crystal was made of layers or chains."}, "notes": ["The indices and the reflectance, at normal incidence, hold well below the gap and above the vibrations, and the polarisability is by Clausius and Mossotti's relation. A single permittivity is a mean over directions, and the single index and the reflectance follow from the mean electronic permittivity. The principal indices are listed lowest first, and the birefringence is their spread.", "Tensors have x along a and y in the plane of a and b, and a Born tensor is that of the atom at its site's listed position, with a row for each direction of the field. An element's sites are numbered in the structure's order.", "The structure's stability wasn't tested in HSE06.", "The values leave out spin–orbit coupling.", "The remaining notes are on the crystal's structure and ground state.", "Without a U, the gap in r²SCAN+rVV10 of a compound with moments on an open d shell can be several times too narrow.", "r²SCAN+rVV10 can choose the wrong magnetic order, or give one to a crystal that really has none."], "caution": "Some of these results are doubtful; see the notes after them.", "values": {"electronic_permittivity": 8.0, "refractive_index": 2.83, "principal_refractive_indices": [2.81, 2.81, 2.867], "birefringence": 0.057, "reflectance_below_the_gap": 0.228, "electronic_polarisability_Å3_per_formula_unit": 38.5, "electronic_permittivity_tensor": [[7.89, 0, 0], [0, 7.89, 0], [0, 0, 8.22]], "born_charges_e": [{"site": "In", "mean": 2.51, "tensor": [[2.73, 0, 0], [0, 2.73, 0], [0, 0, 2.08]]}, {"site": "V", "mean": 0.92, "tensor": [[1.43, 0, 0], [0, 1.43, 0], [0, 0, -0.11]]}, {"site": "Te1", "mean": -0.98, "tensor": [[-1.02, 0, 0], [0, -1.02, 0], [0, 0, -0.91]]}, {"site": "Te2", "mean": -1.99, "tensor": [[-2.42, 0, 0], [0, -2.42, 0], [0, 0, -1.12]]}]}, "structure": {"cell": {"a": 4.322, "c": 14.255}, "sites": [["In", "2d", "1/3", "2/3", 0.2863], ["V", "1a", 0, 0, 0], ["Te", "2d", "1/3", "2/3", 0.0948], ["Te", "2d", "1/3", "2/3", 0.6187]], "relaxed_in": "r²SCAN+rVV10", "starting_structure": "a calculated one, made by putting other elements into a structure from the Materials Project or the Crystallography Open Database and relaxing it with the learned potential PET-OMat"}, "ground_state": {"method": "r²SCAN+rVV10", "program": "dft", "energy_above_hull_meV_per_atom": 0, "magnetic_order": "antiferromagnetic", "kind_of_order_is_decided_in_this_method": false}, "notes_on_the_results": {"notes": ["Those differ slightly, which adds to the error of any difference between the runs, and can by itself fail a check.", "The field's first k-mesh was too coarse, so HSE06's response is from a finer one.", "Where the gap without exact exchange is narrow or closed, as it is here, HSE06's electronic permittivity can be far off.", "The remaining notes are on the crystal's structure and ground state.", "The magnetic order is undecided, since the lowest states are too close to rank with confidence.", "The gap depends on the order: in r²SCAN+rVV10 and on the same k-points, another state, with a net moment of 3.0 μB per formula unit, has a gap that is 0.20 eV narrower."]}, "run_times": {"this_property": ["HSE06 single point (14 atoms, 25 k-points, spin-polarised): 37 s on 16 vCPUs (AMD EPYC).", "HSE06 DFPT permittivity and Born charges with their ground state (14 atoms, 25 k-points, spin-polarised): 21 min on 32 vCPUs (AMD EPYC).", "PBEsol+U single point, 2 runs (14 atoms, 27 k-points, spin-polarised): 9 s each on 4 vCPUs.", "PBEsol+U search for the lowest filling of the orbitals, 2 runs (14 atoms, 16 k-points, spin-polarised, light settings): 7 to 9 s each on 4 vCPUs.", "PBEsol+U single point, 3 runs (14 atoms, spin-polarised): from 8 s (25 k-points, light settings) to 23 s (144 k-points) on 4 vCPUs (AMD EPYC), summing to 40 s.", "PBEsol+U single point with band energies (14 atoms, 144 k-points, bands at 46 k-points, spin-polarised): 21 s on 16 vCPUs (AMD EPYC).", "PBEsol+U single point with band energies (14 atoms, 144 k-points, bands at 3 k-points, spin-polarised): 23 s on 4 vCPUs (AMD EPYC).", "HSE06 DFPT permittivity and Born charges with their ground state (14 atoms, 144 k-points, further k-points of its own for the field's response, spin-polarised): 38 min on 32 vCPUs (AMD EPYC).", "Together these used 32 vCPU-hours."]}}